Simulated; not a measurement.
{"formula": "KGeClF2", "space_group": "P2_1/m", "property": "effective masses", "method": {"name": "r²SCAN without spin–orbit coupling or phonons, as the bare bands' conductivity masses, averaged over each edge's carriers at 300 K", "program": "The DFT code and BoltzTraP2 26.3.1", "known_error": "In our tests against HSE06 with spin–orbit coupling, r²SCAN's mean masses were 8% off for the electrons of 12 semiconductors and 13% off for the holes of nine, which were mostly too light."}, "notes": ["A carrier's mass is the harmonic mean over directions.", "The distance to the next band is the least at one k-point, among the states within 0.1 eV of the edge.", "Coordinates of k are in the reciprocal axes of the conventional cell.", "The remaining notes are on the crystal's structure and ground state.", "The gap of a halide in r²SCAN is typically 25 to 35% too narrow, by our tests."], "values": {"electron_mass_mₑ": 2.4, "electron_masses_by_direction_mₑ": {"along a": 1.3, "along b": 2.5, "normal to the ab plane": 13}, "electron_density_of_states_mass_mₑ": 3.7, "effective_density_of_conduction_states_at_300_K_per_cm3": 1.8e+20, "conduction_bottom_at": "zone-boundary point k = (0.5, 0, −0.5)", "distance_to_the_next_conduction_band_eV": 0.27, "hole_mass_mₑ": 1.5, "hole_masses_by_direction_mₑ": {"along a": 0.54, "along b": 6.9, "normal to the ab plane": 18}, "hole_density_of_states_mass_mₑ": 3.7, "effective_density_of_valence_states_at_300_K_per_cm3": 1.8e+20, "valence_top_at": "zone-boundary point k = (0.5, 0, 0)", "distance_to_the_next_valence_band_eV": 0.16}, "structure": {"cell": {"a": 5.576, "b": 5.947, "c": 7.037, "beta": 107.2}, "sites": [["K", "2e", 0.1196, 0.25, 0.3229], ["Ge", "2e", 0.3737, 0.25, 0.8673], ["Cl", "2e", 0.7887, 0.25, 0.8327], ["F", "4f", 0.2653, 0.0317, 0.6784]], "relaxed_in": "r²SCAN", "starting_structure": "a calculated one, made by putting other elements into a structure from the Materials Project or the Crystallography Open Database and relaxing it with the learned potential PET-OMat"}, "ground_state": {"method": "r²SCAN", "program": "dft", "energy_above_hull_meV_per_atom": 52, "magnetic_order": "none"}, "run_times": {"this_property": ["r²SCAN single point with band energies (10 atoms, 48 k-points, bands at 78 k-points): 12 s on 4 vCPUs (AMD EPYC).", "r²SCAN single point with band energies, 4 runs (10 atoms, 48 k-points): from 5 s (bands at 258 k-points) to 14 s (bands at 320 k-points) on 16 vCPUs, summing to 34 s.", "BoltzTraP2, band interpolation and Boltzmann transport (10 atoms, 5 bands, 587 irreducible k-points): 8 s on 4 vCPUs (Intel Xeon).", "Together these used 10 vCPU-minutes."]}}